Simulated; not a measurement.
{"formula": "LaMgInSe3", "space_group": "Cmcm", "property": "electric field gradients and quadrupole couplings", "method": {"name": "r²SCAN+rVV10", "program": "dft", "known_error": "In our tests on 74 crystals, 83 quadrupole couplings of various elements lay typically 10% from the measured ones, and within 25% four times in five, though small ones can be far off."}, "notes": ["The gradients are for atoms at rest. Vzz is the tensor's principal value of largest size. A coupling is the size of eQVzz/h, for the isotope's tabulated quadrupole moment Q (Stone, IAEA, INDC(NDS)-0833, 2021). A site's number counts its element's sites in the structure's order.", "Spin–orbit coupling is left out, which can move the gradients at and beside In. In our tests it moved some heavy elements' by next to nothing, and Bi's in Bi₂Se₃ by over half.", "The remaining notes are on the crystal's structure and ground state.", "The gap in r²SCAN+rVV10 is typically 20 to 30% too narrow, by our tests."], "caution": "Some of these results are doubtful; see the notes after them.", "values": {"sites": {"La": {"Vzz_1e21_V_per_m2": 8.38, "asymmetry": 0.37, "isotope": "139La", "quadrupole_coupling_size_MHz": 41.7, "highest_NQR_line_MHz": 8.82}, "Mg": {"Vzz_1e21_V_per_m2": -1.28, "asymmetry": 0.27, "isotope": "25Mg", "quadrupole_coupling_size_MHz": 6.18, "highest_NQR_line_MHz": 1.83}, "In": {"Vzz_1e21_V_per_m2": -2.01, "asymmetry": 0.73, "Vzz_axis": "along a", "isotope": "115In", "quadrupole_coupling_size_MHz": 37.6, "highest_NQR_line_MHz": 5.98}, "Se1": {"Vzz_1e21_V_per_m2": -6.78, "asymmetry": 0.93}, "Se2": {"Vzz_1e21_V_per_m2": 6.02, "asymmetry": 0.39}}}, "structure": {"cell": {"a": 4.379, "b": 13.815, "c": 11.713}, "sites": [["La", "4a", 0, 0, 0], ["Mg", "4c", 0, 0.4617, 0.25], ["In", "4c", 0, 0.751, 0.25], ["Se", "4c", 0, 0.0669, 0.25], ["Se", "8f", 0, 0.3632, 0.068]], "relaxed_in": "r²SCAN+rVV10", "starting_structure": "a calculated one from the Open Quantum Materials Database"}, "ground_state": {"method": "r²SCAN+rVV10", "program": "dft", "energy_above_hull_meV_per_atom": 161, "magnetic_order": "none"}, "notes_on_the_results": {"notes": ["By Löwdin's projections, In's p orbital along the axis of Vzz holds 0.33 electrons, and the two across it 0.31 each on average. These counts move charge from anions to cations, so they compare only between sites with like neighbours, and to about 0.03 electron. In our tests an imbalance of under 0.2 electron followed the gradient poorly.", "Where the asymmetry is near 1, Vzz's sign and axis say little."]}, "run_times": {"this_property": ["r²SCAN+rVV10 single point with electric field gradients (12 atoms, 108 k-points): 29 s on 4 vCPUs (AMD EPYC).", "r²SCAN+rVV10 single point (12 atoms, 108 k-points): 32 s on 4 vCPUs (AMD EPYC).", "Together these used 4.1 vCPU-minutes."]}}